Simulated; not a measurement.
{"material": "CuPd(110) on YB₆(111) (calcium hexaboride structure)", "family": "metal films on ceramics with which they would react", "design": {"metal": "CuPd(110)", "substrate": "YB6(111)"}, "interface": "CuPd(110) on YB₆(111) (calcium hexaboride structure)", "metal_structure": "caesium chloride", "model": "A clean film on a clean face, at 0 K. It is strained to a common cell with at least six of its atoms to a layer, and never to a smaller one or a multiple of that, even where the two lattices match, so it usually meets the face at many different sites. The work of adhesion is the work to part them, or twice the metal's surface energy if that is less. The contact angle follows from it by the Young–Dupré equation.", "method": "r²SCAN+rVV10 with PAW at 450 eV, in the DFT code. The learned potential PET-MAD searched for the face's reconstruction and the film's placing, and DFT relaxed the lowest that it found, with the ceramic's lower half held and the film's outer layers rigid. There is no dipole correction. Each material's crystal and surface energy, and an insulator's band edges, were calculated once beforehand, and aren't among this design's timed runs.", "check_against_measurements": {"summary": "This method failed its check. On 45 pairs that would react, changes in the work of adhesion were 1.3 J/m² from those of liquid drops, mostly read at second hand, where 0.45 was allowed and predicting none gives 0.94. Under half of the large changes had the right sign. The drops' works were divided by 0.78, for temperature. A real drop lies on the products of its reaction, while this film lies on the unreacted crystal. The angle was not scored, and the height and any barrier are unchecked.", "properties": {}}, "known_limit": "The work to part is the strained film's, while the metal's surface energy is the unstrained one. The contact angle, the cap on the work of adhesion and any interface energy therefore mix the two, and may be biased where the strain changes the film's area by over 5%, as it does in this cell. The size of that bias wasn't calculated.", "warnings": ["The film is perfectly ordered, and none of its elements is let gather at a face. Its contact angle is only formal."], "caution": "Some of these results are doubtful; see the notes after them.", "work_of_adhesion_J_per_m2": 2.72, "work_to_part_J_per_m2": 2.72, "work_to_part_before_sides_relax_J_per_m2": 3.46, "work_to_part_by_PET_MAD_J_per_m2": 2.17, "given_back_as_sides_relax_J_per_m2": {"film": 0.23, "ceramic": 0.51}, "contact_angle_degrees": 67, "metal_surface_energy_J_per_m2": 1.95, "ceramic_surface_energy_mean_of_both_faces_J_per_m2": 1.6, "first_layer_above_highest_ceramic_atom_angstrom": 1.66, "first_layer_to_nearest_ceramic_atom": {"Cu–B": {"least_angstrom": 2.15, "mean_angstrom": 2.64, "film_atoms": 10, "film_atoms_near_the_least": 5, "near_means_within_angstrom": 0.35}, "Cu–Y": {"least_angstrom": 2.84, "mean_angstrom": 3.61, "film_atoms": 10, "film_atoms_near_the_least": 4, "near_means_within_angstrom": 0.35}, "Pd–B": {"least_angstrom": 2.12, "mean_angstrom": 2.17, "film_atoms": 10, "film_atoms_near_the_least": 10, "near_means_within_angstrom": 0.35}, "Pd–Y": {"least_angstrom": 2.77, "mean_angstrom": 3.08, "film_atoms": 10, "film_atoms_near_the_least": 6, "near_means_within_angstrom": 0.35}}, "in_the_top_angstrom_of_a_cell_of_the_bare_face": "6 B and 1 Y", "area_angstrom2": 115.6, "film_principal_strains": [-0.0263, -0.0459], "angle_as_laid_between_film_shortest_in_plane_bond_and_face_shortest_repeat_degrees": 5.8, "k_mesh": [5, 2, 1], "crystals": ["YB₆ is indexed in Pm-3m, with a = 4.084 Å, as DFT relaxed it. It started from the Materials Project's entry mp-2203, which PET-MAD relaxed first.", "CuPd is indexed in Pm-3m, with a = 2.966 Å, as DFT relaxed it. It started from the Crystallography Open Database's entry 9008813, which PET-MAD relaxed first."], "structure_relaxed_by_PET_MAD": {"cell_angstrom": [[5.776, 0.0, 0.0], [-0.0, 20.009, 0.0], [0.0, 0.0, 27.311]], "elements": ["B", "B", "B", "B", "B", "B", "B", "B", "B", "B", "B", "B", "Y", "Y", "Y", "Y", "B", "B", "B", "B", "B", "B", "B", "B", "B", "B", "B", "B", "B", "B", "B", "B", "B", "B", "B", "B", "B", "B", "B", "B", "Y", "Y", "Y", "Y", "B", "B", "B", "B", "B", "B", "B", "B", "B", "B", "B", "B", "B", "B", "B", "B", "B", "B", "B", "B", "B", "B", "B", "B", "Y", "Y", "Y", "Y", "B", "B", "B", "B", "B", "B", "B", "B", "B", "B", "B", "B", "B", "B", "B", "B", "B", "B", "B", "B", "B", "B", "B", "B", "Y", "Y", "Y", "Y", "B", "B", "B", "B", "B", "B", "B", "B", "B", "B", "B", "B", "Pd", "Pd", "Pd", "Pd", "Pd", "Pd", "Pd", "Pd", "Pd", "Pd", "Cu", "Cu", "Cu", "Cu", "Cu", "Cu", "Cu", "Cu", "Cu", "Cu", "Pd", "Pd", "Pd", "Pd", "Pd", "Pd", "Pd", "Pd", "Pd", "Pd", "Cu", "Cu", "Cu", "Cu", "Cu", "Cu", "Cu", "Cu", "Cu", "Cu", "Pd", "Pd", "Pd", "Pd", "Pd", "Pd", "Pd", "Pd", "Pd", "Pd", "Cu", "Cu", "Cu", "Cu", "Cu", "Cu", "Cu", "Cu", "Cu", "Cu", "Pd", "Pd", "Pd", "Pd", "Pd", "Pd", "Pd", "Pd", "Pd", "Pd", "Cu", "Cu", "Cu", "Cu", "Cu", "Cu", "Cu", "Cu", "Cu", "Cu"], "positions_angstrom": [[3.692, 14.544, 5.501], [0.804, 19.546, 5.501], [3.692, 4.54, 5.501], [0.804, 9.542, 5.501], [2.086, 14.543, 5.502], [4.974, 19.545, 5.502], [2.086, 4.538, 5.502], [4.974, 9.541, 5.502], [0.0, 10.932, 5.5], [2.888, 15.934, 5.5], [0.0, 0.928, 5.5], [2.888, 5.93, 5.5], [2.886, 11.676, 6.113], [5.774, 16.678, 6.113], [2.886, 1.671, 6.113], [5.774, 6.673, 6.113], [4.915, 13.837, 6.274], [2.027, 18.839, 6.274], [4.915, 3.833, 6.274], [2.027, 8.835, 6.274], [0.862, 13.837, 6.275], [3.75, 18.839, 6.275], [0.862, 3.832, 6.275], [3.75, 8.835, 6.275], [0.0, 12.345, 6.273], [2.888, 17.347, 6.273], [0.0, 2.34, 6.273], [2.888, 7.342, 6.273], [0.869, 12.837, 7.724], [3.757, 17.839, 7.724], [0.869, 2.832, 7.724], [3.757, 7.835, 7.724], [4.907, 12.837, 7.724], [2.018, 17.84, 7.724], [4.907, 2.833, 7.724], [2.018, 7.835, 7.724], [0.0, 14.343, 7.724], [2.888, 19.345, 7.724], [0.0, 4.338, 7.724], [2.888, 9.341, 7.724], [0.0, 10.012, 8.303], [2.888, 15.014, 8.303], [0.0, 0.007, 8.303], [2.888, 5.01, 8.303], [2.018, 12.174, 8.683], [4.906, 17.176, 8.683], [2.018, 2.17, 8.683], [4.906, 7.172, 8.683], [3.758, 12.174, 8.683], [0.87, 17.176, 8.683], [3.758, 2.17, 8.683], [0.87, 7.172, 8.683], [2.888, 10.667, 8.683], [0.0, 15.67, 8.683], [2.888, 0.663, 8.683], [0.0, 5.665, 8.683], [3.755, 11.147, 10.1], [0.867, 16.174, 10.132], [3.772, 1.206, 10.102], [0.867, 6.17, 10.091], [2.006, 11.138, 10.097], [4.893, 16.175, 10.13], [2.04, 1.205, 10.102], [4.903, 6.164, 10.088], [2.874, 12.646, 10.115], [0.01, 17.724, 10.093], [2.894, 2.701, 10.082], [-0.008, 7.664, 10.087], [-0.008, 13.276, 11.008], [3.033, 18.494, 10.666], [0.006, 3.388, 10.926], [2.865, 8.306, 10.92], [4.885, 10.458, 11.066], [1.98, 15.446, 11.126], [4.942, 0.607, 11.055], [2.017, 5.53, 11.042], [0.863, 10.455, 11.065], [3.753, 15.444, 11.102], [0.891, 0.611, 11.058], [3.748, 5.528, 11.04], [2.858, 13.949, 11.086], [5.813, 19.108, 11.0], [2.88, 4.012, 11.051], [5.755, 8.955, 11.062], [3.767, 14.381, 12.532], [0.922, 19.599, 12.453], [3.754, 4.524, 12.466], [0.862, 9.425, 12.503], [1.969, 14.406, 12.58], [4.961, 19.588, 12.462], [2.004, 4.529, 12.47], [4.867, 9.432, 12.506], [5.76, 10.927, 12.497], [2.896, 15.964, 12.545], [5.811, 1.117, 12.533], [2.884, 6.024, 12.483], [2.877, 11.583, 12.816], [5.961, 17.046, 12.765], [2.968, 1.579, 12.891], [5.749, 6.7, 12.796], [4.841, 13.582, 13.58], [2.119, 18.881, 13.312], [4.926, 3.984, 13.479], [1.982, 8.756, 13.547], [0.908, 13.572, 13.637], [3.777, 18.874, 13.304], [0.823, 4.006, 13.486], [3.731, 8.782, 13.558], [-0.034, 12.144, 13.597], [2.954, 17.4, 13.373], [-0.007, 2.453, 13.6], [2.871, 7.268, 13.572], [7.193, 27.347, 15.277], [7.21, 23.2, 15.351], [7.139, 19.169, 15.288], [7.126, 15.358, 14.816], [7.146, 31.662, 15.231], [4.301, 27.42, 15.286], [4.25, 23.149, 15.322], [4.273, 19.225, 15.344], [4.267, 15.509, 14.482], [4.339, 31.49, 15.248], [5.823, 29.451, 15.301], [5.706, 25.24, 15.209], [5.752, 21.19, 15.344], [5.672, 17.194, 15.657], [5.578, 13.631, 15.599], [8.555, 29.544, 15.336], [8.661, 25.286, 15.227], [8.568, 21.156, 15.592], [8.607, 17.234, 15.521], [8.736, 13.533, 15.442], [7.169, 29.411, 17.526], [7.172, 25.387, 17.431], [7.126, 21.386, 17.612], [7.191, 17.302, 17.645], [7.192, 13.448, 17.59], [4.292, 29.431, 17.476], [4.284, 25.404, 17.446], [4.309, 21.341, 17.588], [4.24, 17.374, 17.674], [4.249, 13.379, 17.678], [5.731, 27.403, 17.509], [5.703, 23.398, 17.544], [5.755, 19.329, 17.499], [5.666, 15.38, 17.357], [5.754, 31.43, 17.5], [8.618, 27.406, 17.546], [8.633, 23.373, 17.529], [8.563, 19.373, 17.523], [8.677, 15.368, 17.14], [8.588, 31.41, 17.431], [7.165, 27.386, 19.714], [7.165, 23.384, 19.714], [7.165, 19.382, 19.714], [7.165, 15.38, 19.714], [7.165, 31.387, 19.714], [4.277, 27.386, 19.714], [4.277, 23.384, 19.714], [4.277, 19.382, 19.714], [4.277, 15.38, 19.714], [4.277, 31.387, 19.714], [5.721, 29.386, 19.714], [5.721, 25.385, 19.714], [5.721, 21.383, 19.714], [5.721, 17.381, 19.714], [5.721, 13.379, 19.714], [8.609, 29.386, 19.714], [8.609, 25.385, 19.714], [8.609, 21.383, 19.714], [8.609, 17.381, 19.714], [8.609, 13.379, 19.714], [7.165, 29.386, 21.811], [7.165, 25.385, 21.811], [7.165, 21.383, 21.811], [7.165, 17.381, 21.811], [7.165, 13.379, 21.811], [4.277, 29.386, 21.811], [4.277, 25.385, 21.811], [4.277, 21.383, 21.811], [4.277, 17.381, 21.811], [4.277, 13.379, 21.811], [5.721, 27.386, 21.811], [5.721, 23.384, 21.811], [5.721, 19.382, 21.811], [5.721, 15.38, 21.811], [5.721, 31.387, 21.811], [8.609, 27.386, 21.811], [8.609, 23.384, 21.811], [8.609, 19.382, 21.811], [8.609, 15.38, 21.811], [8.609, 31.387, 21.811]]}, "structure_relaxed_by_DFT": {"cell_angstrom": [[5.776, 0.0, 0.0], [-0.0, 20.009, 0.0], [0.0, 0.0, 27.311]], "elements": ["B", "B", "B", "B", "B", "B", "B", "B", "B", "B", "B", "B", "Y", "Y", "Y", "Y", "B", "B", "B", "B", "B", "B", "B", "B", "B", "B", "B", "B", "B", "B", "B", "B", "B", "B", "B", "B", "B", "B", "B", "B", "Y", "Y", "Y", "Y", "B", "B", "B", "B", "B", "B", "B", "B", "B", "B", "B", "B", "B", "B", "B", "B", "B", "B", "B", "B", "B", "B", "B", "B", "Y", "Y", "Y", "Y", "B", "B", "B", "B", "B", "B", "B", "B", "B", "B", "B", "B", "B", "B", "B", "B", "B", "B", "B", "B", "B", "B", "B", "B", "Y", "Y", "Y", "Y", "B", "B", "B", "B", "B", "B", "B", "B", "B", "B", "B", "B", "Pd", "Pd", "Pd", "Pd", "Pd", "Pd", "Pd", "Pd", "Pd", "Pd", "Cu", "Cu", "Cu", "Cu", "Cu", "Cu", "Cu", "Cu", "Cu", "Cu", "Pd", "Pd", "Pd", "Pd", "Pd", "Pd", "Pd", "Pd", "Pd", "Pd", "Cu", "Cu", "Cu", "Cu", "Cu", "Cu", "Cu", "Cu", "Cu", "Cu", "Pd", "Pd", "Pd", "Pd", "Pd", "Pd", "Pd", "Pd", "Pd", "Pd", "Cu", "Cu", "Cu", "Cu", "Cu", "Cu", "Cu", "Cu", "Cu", "Cu", "Pd", "Pd", "Pd", "Pd", "Pd", "Pd", "Pd", "Pd", "Pd", "Pd", "Cu", "Cu", "Cu", "Cu", "Cu", "Cu", "Cu", "Cu", "Cu", "Cu"], "positions_angstrom": [[3.692, 14.544, 5.501], [0.804, 19.546, 5.501], [3.692, 4.54, 5.501], [0.804, 9.542, 5.501], [2.086, 14.543, 5.502], [4.974, 19.545, 5.502], [2.086, 4.538, 5.502], [4.974, 9.541, 5.502], [0.0, 10.932, 5.5], [2.888, 15.934, 5.5], [0.0, 0.928, 5.5], [2.888, 5.93, 5.5], [2.886, 11.676, 6.113], [5.774, 16.678, 6.113], [2.886, 1.671, 6.113], [5.774, 6.673, 6.113], [4.915, 13.837, 6.274], [2.027, 18.839, 6.274], [4.915, 3.833, 6.274], [2.027, 8.835, 6.274], [0.862, 13.837, 6.275], [3.75, 18.839, 6.275], [0.862, 3.832, 6.275], [3.75, 8.835, 6.275], [0.0, 12.345, 6.273], [2.888, 17.347, 6.273], [0.0, 2.34, 6.273], [2.888, 7.342, 6.273], [0.869, 12.837, 7.724], [3.757, 17.839, 7.724], [0.869, 2.832, 7.724], [3.757, 7.835, 7.724], [4.907, 12.837, 7.724], [2.018, 17.84, 7.724], [4.907, 2.833, 7.724], [2.018, 7.835, 7.724], [0.0, 14.343, 7.724], [2.888, 19.345, 7.724], [0.0, 4.338, 7.724], [2.888, 9.341, 7.724], [0.0, 10.012, 8.303], [2.888, 15.014, 8.303], [0.0, 0.007, 8.303], [2.888, 5.01, 8.303], [2.018, 12.174, 8.683], [4.906, 17.176, 8.683], [2.018, 2.17, 8.683], [4.906, 7.172, 8.683], [3.758, 12.174, 8.683], [0.87, 17.176, 8.683], [3.758, 2.17, 8.683], [0.87, 7.172, 8.683], [2.888, 10.667, 8.683], [0.0, 15.67, 8.683], [2.888, 0.663, 8.683], [0.0, 5.665, 8.683], [3.766, 11.136, 10.105], [0.881, 16.186, 10.128], [3.755, 1.209, 10.105], [0.875, 6.155, 10.095], [2.007, 11.132, 10.104], [4.896, 16.179, 10.142], [2.026, 1.213, 10.102], [4.903, 6.153, 10.095], [2.882, 12.645, 10.11], [0.002, 17.736, 10.094], [2.89, 2.713, 10.084], [-0.001, 7.654, 10.096], [-0.011, 13.268, 10.549], [2.913, 18.452, 10.487], [-0.0, 3.329, 10.516], [2.888, 8.29, 10.49], [4.898, 10.438, 11.076], [1.999, 15.456, 11.114], [4.923, 0.636, 11.058], [2.027, 5.527, 11.064], [0.875, 10.434, 11.078], [3.767, 15.443, 11.126], [0.859, 0.644, 11.05], [3.752, 5.524, 11.065], [2.871, 13.949, 11.078], [5.788, 19.136, 11.004], [2.887, 4.004, 11.089], [5.772, 8.933, 11.078], [3.768, 14.289, 12.508], [0.889, 19.639, 12.449], [3.768, 4.52, 12.505], [0.882, 9.394, 12.523], [1.93, 14.325, 12.49], [4.929, 19.625, 12.465], [2.006, 4.525, 12.504], [4.878, 9.398, 12.518], [5.772, 10.891, 12.515], [2.858, 15.968, 12.559], [5.788, 1.148, 12.544], [2.891, 6.026, 12.522], [2.881, 11.447, 12.771], [5.867, 17.147, 12.686], [2.909, 1.602, 12.817], [5.775, 6.629, 12.768], [4.812, 13.468, 13.586], [2.091, 18.93, 13.293], [4.945, 3.984, 13.531], [2.017, 8.758, 13.584], [0.874, 13.511, 13.558], [3.734, 18.909, 13.304], [0.827, 3.993, 13.529], [3.736, 8.772, 13.577], [-0.009, 12.079, 13.633], [2.882, 17.42, 13.429], [0.009, 2.442, 13.648], [2.892, 7.259, 13.623], [7.235, 27.386, 15.316], [7.276, 23.052, 15.332], [7.225, 18.857, 15.318], [7.254, 15.4, 14.418], [7.213, 31.85, 15.248], [4.351, 27.443, 15.305], [4.313, 22.996, 15.326], [4.368, 18.929, 15.332], [4.339, 15.475, 14.283], [4.378, 31.744, 15.272], [5.856, 29.577, 15.364], [5.765, 25.173, 15.276], [5.841, 20.988, 15.396], [5.761, 16.827, 15.768], [5.715, 13.908, 15.672], [8.635, 29.649, 15.353], [8.719, 25.237, 15.296], [8.642, 20.925, 15.568], [8.725, 16.928, 15.692], [8.763, 13.785, 15.652], [7.252, 29.336, 17.557], [7.235, 25.355, 17.462], [7.228, 21.355, 17.623], [7.252, 17.317, 17.701], [7.245, 13.35, 17.655], [4.35, 29.378, 17.514], [4.361, 25.354, 17.485], [4.368, 21.323, 17.597], [4.348, 17.364, 17.723], [4.359, 13.289, 17.699], [5.785, 27.362, 17.537], [5.789, 23.355, 17.54], [5.824, 19.336, 17.496], [5.774, 15.329, 17.65], [5.834, 31.331, 17.482], [8.699, 27.342, 17.558], [8.695, 23.356, 17.534], [8.663, 19.34, 17.539], [8.724, 15.325, 17.54], [8.653, 31.351, 17.436], [7.243, 27.342, 19.746], [7.243, 23.34, 19.746], [7.243, 19.338, 19.746], [7.243, 15.336, 19.746], [7.243, 31.344, 19.746], [4.355, 27.342, 19.746], [4.355, 23.34, 19.746], [4.355, 19.338, 19.746], [4.355, 15.336, 19.746], [4.355, 31.344, 19.746], [5.799, 29.343, 19.746], [5.799, 25.341, 19.746], [5.799, 21.339, 19.746], [5.799, 17.337, 19.746], [5.799, 13.336, 19.746], [8.687, 29.343, 19.746], [8.687, 25.341, 19.746], [8.687, 21.339, 19.746], [8.687, 17.337, 19.746], [8.687, 13.336, 19.746], [7.243, 29.343, 21.843], [7.243, 25.341, 21.843], [7.243, 21.339, 21.843], [7.243, 17.337, 21.843], [7.243, 13.336, 21.843], [4.355, 29.343, 21.843], [4.355, 25.341, 21.843], [4.355, 21.339, 21.843], [4.355, 17.337, 21.843], [4.355, 13.336, 21.843], [5.799, 27.342, 21.843], [5.799, 23.34, 21.843], [5.799, 19.338, 21.843], [5.799, 15.336, 21.843], [5.799, 31.344, 21.843], [8.687, 27.342, 21.843], [8.687, 23.34, 21.843], [8.687, 19.338, 21.843], [8.687, 15.336, 21.843], [8.687, 31.344, 21.843]]}, "notes_on_the_results": {"warnings": ["The first layer has been pulled out of shape. For 2 of its 10 Pd, the nearest atom of the film's other layers is 3.45 to 3.55 Å away, against 2.55 Å as it was laid. Parting the film just behind that layer wasn't calculated.", "The ceramic's top, from which the height is taken, is at its highest B, and 0.36 Å above the bare face's. Of the atoms in its outer 1 Å, 10 of 24 B have risen by 0.14 to 0.36 Å and 1 of 4 Y has risen by 0.14 Å. The rest have kept their heights within 0.1 Å.", "By PET-MAD's energies of known phases, these two would react, by 0.05 eV an atom. This is their contact before any new phase has grown."]}, "run_times": ["search of a film's placings with PET-MAD (192 atoms): 187 s on 16 vCPUs (Intel Xeon).", "r²SCAN+rVV10 relaxation of a slab, 5 runs (80 to 192 atoms): 127 to 5,136 s each on 16 vCPUs (AMD EPYC, Intel Xeon)."]}